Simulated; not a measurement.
{"formula": "Sr2ZnWO6", "space_group": "I4/m", "property": "surface energy and band edges", "of": {"face": "(1 0 1)", "termination": "half a plane of Zn, with O at 1.00 Å beneath it as cut"}, "method": {"name": "r²SCAN on a slab, with HSE06 for the band edges that are marked so", "program": "dft", "known_error": "In our tests on ten faces, ionisation energies were on average 0.4 eV off in HSE06 and 0.8 in r²SCAN, and up to 1.1 and 1.7 too low (MgO), and seven faces' affinities 0.3 and 0.4 eV off on average, and up to 0.9 and 1.2; the surface energy is untested."}, "notes": ["The band edges are the crystal's own, and leave out the face's states in the gap.", "The cut leaves half of one plane on each side, and a face that ends in a whole plane can have very different values.", "The cut breaks 22.0 Sr–O (2.59 to 3.05 Å) and 11.0 Zn–O (2.08 to 2.09 Å) bonds per nm², for the two new faces together.", "The slab is bare and stoichiometric. A learned potential (PET-OMat) chose its cut and starting positions, from which r²SCAN relaxed it, with its middle held. A reconstruction may have been missed.", "The values leave out spin–orbit coupling.", "The remaining notes are on the crystal's structure and ground state.", "In a wide-gap oxide of Ti, V, Nb, Ta, Mo or W, the gap in r²SCAN is typically 0 to 15% below the measured edge of absorption, by our tests."], "caution": "Some of these results are doubtful; see the notes after them.", "structure": {"cell": {"a": 5.575, "c": 8.031}, "sites": [["Sr", "4d", 0, 0.5, 0.25], ["Zn", "2a", 0, 0, 0], ["W", "2b", 0, 0, 0.5], ["O", "4e", 0, 0, 0.2609], ["O", "8h", 0.2187, 0.3024, 0]], "relaxed_in": "r²SCAN", "starting_structure": "a calculated one from the Materials Project", "slab": {"atoms": 100, "thickness_A": 22.9, "surface_cell": {"a": 5.57, "b": 9.78, "gamma": 90.0}}}, "values": {"surface_energy_J_per_m2": 1.06, "ionisation_energy_eV": 5.18, "electron_affinity_eV": 1.76, "ionisation_energy_hse06_eV": 5.99, "electron_affinity_hse06_eV": 1.39, "gap_at_face_eV": 3.28, "filled_surface_states_above_valence_top_eV": 0.13, "tensile_surface_stress_averaged_over_directions_N_per_m": -1.2, "outer_atoms_move_out_from_slab_middle_A": {"Zn": -0.61}}, "ground_state": {"method": "r²SCAN", "program": "dft", "energy_above_hull_meV_per_atom": 0, "magnetic_order": "none"}, "notes_on_the_results": {"notes": ["The surface stress isn't converged with thickness: a thinner slab gives -1.5 N/m."]}, "run_times": {"this_property": ["The learned potential PET-OMat, first guess at the structure, which DFT may not use (10 atoms): 9 s on 4 vCPUs (AMD EPYC).", "The learned potential PET-OMat, screening and relaxations of candidate slabs, 3 runs (at most 128 atoms): from 80 s (1 face) to 15 min (12 faces) on 16 vCPUs (AMD EPYC), summing to 18 min.", "r²SCAN relaxation in a fixed cell, 6 runs (cell with vacuum): from 20 s (40 atoms, 9 k-points, 6 steps) to 75 s (100 atoms, 6 k-points, 9 steps) on 16 vCPUs (AMD EPYC), summing to 4.1 min.", "r²SCAN single point, 9 runs: from 13 s (20 atoms, 72 k-points) to 49 s (100 atoms, 12 k-points, cell with vacuum) on 16 vCPUs (AMD EPYC), summing to 3.4 min.", "r²SCAN single point, 3 runs: from 8 s (10 atoms, 108 k-points) to 30 s (40 atoms, 6 k-points, cell with vacuum) on 4 vCPUs (AMD EPYC), summing to 49 s.", "r²SCAN single point with band energies, 3 runs (12 k-points, cell with vacuum): from 51 s (60 atoms, bands at 22 k-points) to 2.1 min (100 atoms, bands at 22 k-points) on 16 vCPUs (AMD EPYC), summing to 4.0 min.", "r²SCAN single point with band energies (10 atoms, 4×4×4 k-mesh, bands at 1 k-point): 5 s on 4 vCPUs (AMD EPYC).", "HSE06 single point with band energies (10 atoms, 4×4×4 k-mesh, bands at 4 k-points): 14 s on 16 vCPUs (AMD EPYC).", "HSE06 single point, 3 runs (6 k-points, cell with vacuum): from 6.3 min (40 atoms) to 37 min (60 atoms) on 16 vCPUs (AMD EPYC), summing to 53 min.", "Together these used 22 vCPU-hours.", "These runs were for 3 cuts of its faces together."]}}